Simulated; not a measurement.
{"formula": "NaLiAc2Te4", "space_group": "P2/m", "property": "orbital make-up of the electronic states", "method": {"name": "r²SCAN+rVV10, with Löwdin's projections of the states", "program": "our DFT code", "known_error": "In our tests on 61 crystals, our DFT code and VASP agreed within 0.05 eV on a centre and 1 point on a share nine times in ten, but another choice of orbitals often changes a share by 10 to 60% of itself, and typically moves a centre by 0.1 eV, or by 0.3 for an early metal's d and 0.7 for a metal's p."}, "notes": ["Our DFT code projects the states on free atoms' orbitals, made orthogonal by Löwdin's method, and our own script averages over energy, so counts and shares are approximate.", "A shell's centre is the mean energy of the middle 80% of its filled states, over all its element's atoms, and its marks are the means around their 10% and 90% points. Its count includes its share of the bonds, so a formally empty shell has one too.", "Energies are from the valence-band top, and states are counted down to −12 eV, or −17 for Ac 6d, Te 5s and Te 5p. A shell may have gaps between its marks, so its centre is a mean and needn't be a level. Weight in a distant band can pull a mark far out, and the centre too.", "The shares of the highest filled and the lowest empty state are means over any states that are degenerate with them. Those within 0.3 eV can differ, since a flatter band nearby can outweigh that state.", "The rest of the states lies in shells that aren't named, such as most elements' outer s, or in no orbital, as between the atoms. Most metals' empty p shells aren't projected on, so their neighbours' counts and shares take in part of that weight.", "The d shell of Ac is wide enough to take in part of the neighbours' states, so its weight in the filled states can be too high.", "The f shell of Ac is empty in the free atom, so its count is mixed in from other states, and its weight in the filled states depends much on the projection.", "These states are calculated without spin–orbit coupling, which would split Te 5p.", "The remaining notes are on the crystal's structure and ground state.", "The gap in r²SCAN+rVV10 is typically 20 to 30% too narrow, by our tests.", "With spin–orbit coupling a gap in r²SCAN+rVV10 is usually too narrow, so it needn't be nearer the real one than the gap without."], "structure": {"cell": {"a": 7.768, "b": 4.715, "c": 8.166, "beta": 110.51}, "sites": [["Na", "1a", 0, 0, 0], ["Li", "1f", 0, 0.5, 0.5], ["Ac", "1e", 0.5, 0.5, 0], ["Ac", "1g", 0.5, 0, 0.5], ["Te", "2m", 0.2372, 0, 0.7429], ["Te", "2n", 0.2396, 0.5, 0.2494]], "relaxed_in": "r²SCAN+rVV10", "starting_structure": "a calculated one from the Alexandria database"}, "values": {"filled_shells": {"Ac 6d": {"electrons_per_atom": 1.9, "centre_eV": null, "lower_mark_eV": null, "upper_mark_eV": -0.8}, "Ac 5f": {"electrons_per_atom": 0.4, "centre_eV": -2.04, "lower_mark_eV": -9.5, "upper_mark_eV": -0.4}, "Te 5s": {"electrons_per_atom": 1.7, "centre_eV": -9.77, "lower_mark_eV": -10.2, "upper_mark_eV": -9.2}, "Te 5p": {"electrons_per_atom": 4.7, "centre_eV": -1.41, "lower_mark_eV": -2.5, "upper_mark_eV": -0.5}}, "shares_within_0.3_eV_of_the_valence_band_top_percent": {"Te 5p": 87, "Ac 5f": 8, "Ac 6d": 2, "Te 5s": 1, "the rest": 2}, "shares_within_0.3_eV_of_the_conduction_band_bottom_percent": {"Ac 6d": 81, "Te 5p": 9, "Ac 5f": 2, "the rest": 8}, "shares_of_the_highest_filled_state_percent": {"Te 5p": 85, "Ac 5f": 12, "Te 5s": 1, "the rest": 2}, "shares_of_the_lowest_empty_state_percent": {"Ac 6d": 85, "Te 5p": 8, "the rest": 7}}, "ground_state": {"method": "r²SCAN+rVV10", "program": "our DFT code", "energy_above_hull_meV_per_atom": 45, "magnetic_order": "none"}, "notes_on_the_results": {"notes": ["Part of Ac 6d lies far down, among the s bands, which pull its lower mark down to −9.8 eV, and can pull its centre too, which comes out at −2.59 eV, so neither is given as a value."]}, "run_times": {"this_property": ["Our DFT code, r²SCAN+rVV10 single point with density of states (8 atoms, 96 k-points, 768-point k-mesh for the density of states): 44 s on 16 vCPUs (Intel Xeon)."]}}